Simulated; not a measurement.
{"formula": "Ba7Al13", "space_group": "P-3m1", "property": "phonon spectrum", "method": {"name": "harmonic phonons by finite displacements in r²SCAN", "program": "Our DFT code for the forces and phonopy 4.13 for the interpolation, with our own scripts for the force constants and sums", "known_error": "In our tests of r²SCAN, 11 of 136 crystals with a measured structure had an imaginary mode, and in 7 crystals whose lowest mode was at 20i to 73i cm⁻¹, VASP's lay within 9 cm⁻¹ of it."}, "notes": ["The force constants are from frozen waves at 4 distinct wavevectors, on a superlattice that is at least 12 Å across. The softest waves were calculated again with more k-points.", "The electrons are smeared by 0.15 eV, which weakens any anomaly that comes from the Fermi surface.", "The zone's boundary is listed only where a wave doubles the cell.", "In a metal an imaginary mode can depend on the functional: in our test on a compound without moments, one of about 70i cm⁻¹ in r²SCAN was a real 75 in PBEsol.", "The k-points can move a metal's low modes far: in our tests a denser mesh raised one by half in one metal, and made a large imaginary one real in another.", "The dispersion's lines are in the reciprocal axes of the conventional cell, and run from Γ up to the wave that doubles the primitive cell. A point with * is interpolated, which is least sure for the lowest branches, and can make a real mode imaginary.", "A negative frequency is an imaginary one."], "caution": "Some of these results are doubtful; see the notes after them.", "values": {"has_imaginary_modes": true, "most_imaginary_frequency_cm-1": -21, "most_imaginary_at": "Γ", "highest_frequency_cm-1": 311, "optical_frequencies_at_gamma_cm-1": [-21, -21, 42, 45, 45, 55, 55, 69, 75, 75, 78, 84, 84, 88, 89, 91, 91, 96, 96, 98, 118, 122, 133, 133, 134, 134, 161, 164, 166, 174, 174, 179, 179, 182, 182, 187, 187, 187, 187, 191, 191, 201, 201, 206, 207, 207, 207, 214, 214, 214, 224, 260, 260, 261, 261, 309, 311], "frequencies_at_zone_boundary_cm-1": {"A": [-19, -19, 26, 26, 27, 27, 35, 40, 54, 61, 61, 74, 74, 79, 84, 84, 90, 91, 91, 91, 96, 96, 99, 114, 124, 133, 133, 134, 134, 160, 164, 166, 175, 175, 176, 176, 183, 183, 187, 187, 188, 188, 190, 190, 201, 201, 206, 207, 207, 208, 214, 214, 214, 223, 260, 260, 261, 261, 309, 310], "L": [-6, 32, 47, 50, 71, 72, 72, 73, 75, 78, 79, 79, 82, 83, 84, 86, 86, 88, 88, 88, 94, 96, 101, 107, 110, 132, 133, 136, 148, 151, 159, 160, 170, 171, 173, 173, 188, 190, 191, 193, 197, 198, 200, 200, 203, 203, 205, 205, 209, 210, 213, 213, 214, 214, 264, 264, 269, 269, 307, 308], "M": [10, 33, 47, 50, 72, 72, 72, 72, 74, 78, 80, 80, 82, 84, 84, 85, 86, 87, 89, 90, 94, 94, 101, 107, 109, 133, 133, 136, 149, 150, 157, 164, 171, 171, 171, 173, 188, 189, 191, 193, 197, 197, 200, 201, 202, 203, 205, 205, 209, 210, 212, 213, 214, 214, 264, 264, 269, 269, 307, 308]}, "dispersion_cm-1": {"(ζ, 0, 0)": {"ζ = 0": [-21, -21, 0, 0, 0, 42, 45, 45, 55, 55, 69, 75, 75, 78, 84, 84, 88, 89, 91, 91, 96, 96, 98, 118, 122, 133, 133, 134, 134, 161, 164, 166, 174, 174, 179, 179, 182, 182, 187, 187, 187, 187, 191, 191, 201, 201, 206, 207, 207, 207, 214, 214, 214, 224, 260, 260, 261, 261, 309, 311], "ζ = 1/4*": [-10, 34, 41, 43, 43, 52, 54, 64, 64, 66, 70, 76, 81, 83, 85, 86, 87, 89, 89, 91, 92, 94, 96, 109, 116, 133, 134, 139, 141, 155, 164, 168, 169, 172, 172, 176, 185, 188, 189, 191, 193, 194, 194, 196, 198, 203, 203, 205, 209, 209, 212, 214, 215, 218, 262, 263, 265, 265, 308, 309], "ζ = 1/2": [10, 33, 47, 50, 72, 72, 72, 72, 74, 78, 80, 80, 82, 84, 84, 85, 86, 87, 89, 90, 94, 94, 101, 107, 109, 133, 133, 136, 149, 150, 157, 164, 171, 171, 171, 173, 188, 189, 191, 193, 197, 197, 200, 201, 202, 203, 205, 205, 209, 210, 212, 213, 214, 214, 264, 264, 269, 269, 307, 308]}, "(ζ, ζ, 0)": {"ζ = 0": [-21, -21, 0, 0, 0, 42, 45, 45, 55, 55, 69, 75, 75, 78, 84, 84, 88, 89, 91, 91, 96, 96, 98, 118, 122, 133, 133, 134, 134, 161, 164, 166, 174, 174, 179, 179, 182, 182, 187, 187, 187, 187, 191, 191, 201, 201, 206, 207, 207, 207, 214, 214, 214, 224, 260, 260, 261, 261, 309, 311], "ζ = 1/3*": [30, 35, 47, 47, 73, 73, 78, 79, 79, 81, 81, 81, 82, 82, 84, 84, 86, 87, 89, 89, 94, 94, 106, 106, 118, 118, 137, 137, 151, 151, 152, 158, 170, 172, 172, 175, 189, 189, 190, 194, 199, 199, 201, 201, 203, 203, 203, 203, 209, 209, 212, 214, 214, 215, 266, 266, 269, 269, 307, 307], "ζ = 1/2": [10, 33, 47, 50, 72, 72, 72, 72, 74, 78, 80, 80, 82, 84, 84, 85, 86, 87, 89, 90, 94, 94, 101, 107, 109, 133, 133, 136, 149, 150, 157, 164, 171, 171, 171, 173, 188, 189, 191, 193, 197, 197, 200, 201, 202, 203, 205, 205, 209, 210, 212, 213, 214, 214, 264, 264, 269, 269, 307, 308]}, "(0, 0, ζ)": {"ζ = 0": [-21, -21, 0, 0, 0, 42, 45, 45, 55, 55, 69, 75, 75, 78, 84, 84, 88, 89, 91, 91, 96, 96, 98, 118, 122, 133, 133, 134, 134, 161, 164, 166, 174, 174, 179, 179, 182, 182, 187, 187, 187, 187, 191, 191, 201, 201, 206, 207, 207, 207, 214, 214, 214, 224, 260, 260, 261, 261, 309, 311], "ζ = 1/4*": [-20, -20, 13, 13, 21, 38, 38, 43, 59, 59, 62, 74, 74, 79, 84, 84, 89, 91, 91, 91, 96, 96, 98, 116, 123, 133, 133, 134, 134, 161, 164, 166, 174, 174, 178, 178, 183, 183, 187, 187, 188, 188, 190, 190, 201, 201, 206, 207, 207, 208, 214, 214, 214, 224, 260, 260, 261, 261, 309, 310], "ζ = 1/2": [-19, -19, 26, 26, 27, 27, 35, 40, 54, 61, 61, 74, 74, 79, 84, 84, 90, 91, 91, 91, 96, 96, 99, 114, 124, 133, 133, 134, 134, 160, 164, 166, 175, 175, 176, 176, 183, 183, 187, 187, 188, 188, 190, 190, 201, 201, 206, 207, 207, 208, 214, 214, 214, 223, 260, 260, 261, 261, 309, 310]}}, "density_of_states": {"bin_width_cm-1": 20, "percent_of_modes": [1, 3, 5, 10, 19, 4, 5, 4, 9, 13, 17, 0, 0, 7, 0, 3], "percent_imaginary": 0.7}, "mean_frequency_cm-1": null, "zero_point_energy_meV_per_atom": null, "vibrational_entropy_J_per_K_mol_atoms": null, "isochoric_heat_capacity_J_per_K_mol_atoms": null}, "structure": {"cell": {"a": 6.039, "c": 17.274}, "sites": [["Ba", "1a", 0, 0, 0], ["Ba", "2c", 0, 0, 0.3929], ["Ba", "2d", "1/3", "2/3", 0.1084], ["Ba", "2d", "1/3", "2/3", 0.322], ["Al", "2d", "1/3", "2/3", 0.6538], ["Al", "2d", "1/3", "2/3", 0.9009], ["Al", "3f", 0.5, 0, 0.5], ["Al", "6i", 0.1616, 0.8384, 0.784]], "relaxed_in": "r²SCAN", "starting_structure": "a calculated one from the Materials Project"}, "ground_state": {"method": "r²SCAN", "program": "our DFT code", "energy_above_hull_meV_per_atom": 30, "magnetic_order": "none"}, "notes_on_the_results": {"notes": ["There are imaginary modes at 3 of the 4 wavevectors that were calculated. The lowest calculated mode is 21i cm⁻¹ at Γ. It has 91% of its kinetic energy on Al, and moves the atoms mostly perpendicular to c. Al moves furthest. So the crystal, as calculated, would probably distort at 0 K, unless zero-point motion prevents it. Heat can make such a structure stable, which harmonic phonons can't show.", "The sums over the modes don't count as values, since they need every mode to be real. With every imaginary mode, which is 0.7% of all, taken as a real one of the same size, the sums over the zone give a mean frequency of 148 cm⁻¹, a zero-point energy of 27.6 meV per atom, and at 298 K an entropy of 37.8 and a heat capacity of 23.7 J/(K·mol of atoms). The lowest gap in the spectrum runs from 224 to 260 cm⁻¹."]}, "run_times": {"this_property": ["Our DFT code, r²SCAN single point, 138 runs: from 14 s (20 atoms, 256 k-points) to 5.5 min (40 atoms, 288 k-points) on 16 vCPUs (AMD EPYC), summing to 5.9 h.", "phonopy, phonon spectrum and thermal properties from given force constants (20 atoms): 2 s on 4 vCPUs (AMD EPYC).", "phonopy, phonon density of states from given force constants (20 atoms): 2 s on 4 vCPUs (AMD EPYC).", "phonopy, phonon dispersion from given force constants (20 atoms): 2 s on 4 vCPUs (AMD EPYC).", "Together these used 95 vCPU-hours."]}}